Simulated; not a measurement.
{"formula": "Ba4Ag2Zn", "space_group": "I4/mmm", "property": "electric field gradients and quadrupole couplings", "method": {"name": "r²SCAN", "program": "dft", "known_error": "In our tests on 74 crystals, 83 quadrupole couplings of various elements lay typically 10% from the measured ones, and within 25% four times in five, though small ones can be far off."}, "notes": ["The gradients are for atoms at rest. Vzz is the tensor's principal value of largest size. A coupling is the size of eQVzz/h, for the isotope's tabulated quadrupole moment Q (Stone, IAEA, INDC(NDS)-0833, 2021)."], "caution": "Some of these results are doubtful; see the notes after them.", "structure": {"cell": {"a": 8.135, "c": 8.172}, "sites": [["Ba", "8f", 0.25, 0.25, 0.25], ["Ag", "4c", 0, 0.5, 0], ["Zn", "2a", 0, 0, 0]], "relaxed_in": "r²SCAN", "starting_structure": "a calculated one from the Alexandria database"}, "values": {"sites": {"Ba": {"Vzz_1e21_V_per_m2": 5.16, "asymmetry": 0.21, "isotope": "137Ba", "quadrupole_coupling_size_MHz": 29.4, "highest_NQR_line_MHz": 14.8}, "Ag": {"Vzz_1e21_V_per_m2": -2.21, "asymmetry": 0.44}, "Zn": {"Vzz_1e21_V_per_m2": -0.91, "asymmetry": 0.0, "Vzz_axis": "along c", "isotope": "67Zn", "quadrupole_coupling_size_MHz": 2.68, "highest_NQR_line_MHz": 0.805}}}, "ground_state": {"method": "r²SCAN", "program": "dft", "energy_above_hull_meV_per_atom": 63, "magnetic_order": "none"}, "notes_on_the_results": {"notes": ["At Zn, a coarser mesh of k-points changes the gradient by 11%.", "At Ba and Ag, a coarser mesh of k-points may change the gradient by up to a quarter, or by 0.04 × 10²¹ V/m² where it is small."]}, "run_times": {"this_property": ["r²SCAN single point with electric field gradients (7 atoms, 1,372 k-points): 19 s on 16 vCPUs (AMD EPYC).", "r²SCAN single point with electric field gradients (7 atoms, 9×9×9 k-mesh): 23 s on 4 vCPUs (AMD EPYC).", "Together these used 6.6 vCPU-minutes."]}}